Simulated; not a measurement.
{"formula": "Pd12Cu3Ga", "space_group": "P4/mmm", "property": "orbital make-up of the electronic states", "method": {"name": "r²SCAN, with Löwdin's projections of the states", "program": "our DFT code", "known_error": "In our tests on 61 crystals, our DFT code and VASP agreed within 0.05 eV on a centre and 1 point on a share nine times in ten, but another choice of orbitals often changes a share by 10 to 60% of itself, and typically moves a centre by 0.1 eV, or by 0.3 for an early metal's d and 0.7 for a metal's p."}, "notes": ["Our DFT code projects the states on free atoms' orbitals, made orthogonal by Löwdin's method, and our own script averages over energy, so counts and shares are approximate.", "A shell's centre is the mean energy of the middle 80% of its filled states, over all its element's atoms, and its marks are the means around their 10% and 90% points. Its count includes its share of the bonds, so a formally empty shell has one too.", "Energies are from the Fermi level, and states are counted down to −12 eV, or −17 for Ga 4s and Ga 4p. A shell may have gaps between its marks, so its centre is a mean and needn't be a level. Weight in a distant band can pull a mark far out, and the centre too.", "Densities of states are of both spins, and are converged to about 5%, except beside narrow peaks and in dips. Those at the Fermi level are averaged over about 0.1 eV, so beside a steep edge they take in its tail.", "The rest of the states lies in shells that aren't named, such as most elements' outer s, or in no orbital, as between the atoms. Most metals' empty p shells aren't projected on, so their neighbours' counts and shares take in part of that weight."], "structure": {"cell": {"a": 3.859, "c": 15.317}, "sites": [["Pd", "1a", 0, 0, 0], ["Pd", "1b", 0, 0, 0.5], ["Pd", "2g", 0, 0, 0.2483], ["Pd", "4i", 0, 0.5, 0.1241], ["Pd", "4i", 0, 0.5, 0.3738], ["Cu", "1c", 0.5, 0.5, 0], ["Cu", "2h", 0.5, 0.5, 0.249], ["Ga", "1d", 0.5, 0.5, 0.5]], "relaxed_in": "r²SCAN", "starting_structure": "a calculated one from the Alexandria database"}, "values": {"filled_shells": {"Pd 4d": {"electrons_per_atom": 9.3, "centre_eV": -2.69, "lower_mark_eV": -4.7, "upper_mark_eV": -0.7}, "Cu 3d": {"electrons_per_atom": 9.8, "centre_eV": -2.11, "lower_mark_eV": -3.7, "upper_mark_eV": -0.8}, "Ga 4s": {"electrons_per_atom": 1.2, "centre_eV": -6.9, "lower_mark_eV": -8.6, "upper_mark_eV": -1.2}, "Ga 4p": {"electrons_per_atom": 2.0, "centre_eV": -3.96, "lower_mark_eV": -5.8, "upper_mark_eV": -1.3}}, "states_at_the_fermi_level_per_eV_per_atom": 1.02, "mean_states_per_eV_per_atom_in_ranges_from_the_fermi_level": {"−1.5 to 0 eV": 1.67, "−0.3 to 0 eV": 1.03, "0 to 0.3 eV": 0.8, "0 to 1.5 eV": 0.38}, "shares_at_the_fermi_level_percent": {"Pd 4d": 84, "Cu 3d": 4, "Ga 4p": 1, "Ga 4s": 1, "the rest": 10}, "states_at_the_fermi_level_per_eV_per_atom_of_its_element": {"Pd 4d": 1.14, "Cu 3d": 0.2, "Ga 4s": 0.15, "Ga 4p": 0.22}}, "ground_state": {"method": "r²SCAN", "program": "our DFT code", "energy_above_hull_meV_per_atom": 27, "magnetic_order": "none"}, "notes_on_the_results": {"notes": ["Within 1.5 eV of the Fermi level the density of states, per eV and atom and averaged over about 0.1 eV, is highest (2.45) at −0.70 eV. Within 1.5 eV of the Fermi level it is lowest (0.19) at the upper end of that range."]}, "run_times": {"this_property": ["Our DFT code, r²SCAN single point with density of states (16 atoms, 243 k-points, 1,445-point k-mesh for the density of states): 46 s on 16 vCPUs (Intel Xeon)."]}}